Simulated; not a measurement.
{"material": "Cu(111) on Sc₂Si₂O₇(110) (thortveitite structure)", "family": "metal films on oxides and halides", "design": {"metal": "Cu(111)", "substrate": "Sc2Si2O7(110)"}, "interface": "Cu(111) on Sc₂Si₂O₇(110) (thortveitite structure)", "metal_structure": "fcc", "model": "A clean film on a clean face, at 0 K. It is strained to a common cell with at least six of its atoms to a layer, and never to a smaller one or a multiple of that, even where the two lattices match, so it usually meets the face at many different sites. The work of adhesion is the work to part them, or twice the metal's surface energy if that is less. The contact angle follows from it by the Young–Dupré equation.", "method": "r²SCAN+rVV10 with PAW at 450 eV, in the DFT code. The learned potential PET-MAD searched for the face's reconstruction and the film's placing, and DFT relaxed the lowest that it found, with the ceramic's lower half held and the film's outer layers rigid. There is no dipole correction. Each material's crystal and surface energy, and an insulator's band edges, were calculated once beforehand, and aren't among this design's timed runs.", "check_against_measurements": {"summary": "The work of adhesion was compared with published wetting, mostly read at second hand (Harding 1970, Ogino 1973, Li 1992, Gladkikh 2015, and others). Nearly all is of liquid drops, whose works were divided by 0.78, the median ratio of the liquids' measured tensions to the calculated surface energies. On 46 pairs, changes were 0.73 J/m² off, against 0.84 for predicting none, but changes of substrate alone were no better than predicting none, and Fe, Co and Ni on silica came out about 1 J/m² too low. So the least change is supported only for a change of metal. A single contact angle, fitted to all pairs, does better, at 0.60. Pairs that reacted in the laboratory were left out, though some are allowed here, such as Ti on MgO. The angle was not scored, and the height and the barrier are unchecked. Three pairs that were found later, on Y₂O₃ and BaTiO₃, were missed by 0.4 to 0.6 J/m², and leave those figures nearly as they are. Only 16 of the listed crystals were compared, so the rest are unchecked, as are films of Sb, Bi and compounds.", "properties": {"work of adhesion": {"bar": "missed, with an error in a change of 0.73 J/m² where at most 0.45 was allowed, and 73% of signs right where 80% were needed", "least_change_taken_as_resolved": "0.8 J/m²"}}, "failed": {"a work of adhesion's change between two substrates": "an error in a change of 0.68 J/m², against a bar of 0.45 and 0.60 for predicting no change"}}, "work_of_adhesion_J_per_m2": 0.74, "work_to_part_J_per_m2": 0.74, "work_to_part_before_sides_relax_J_per_m2": 0.89, "work_to_part_by_PET_MAD_J_per_m2": 0.52, "given_back_as_sides_relax_J_per_m2": {"film": 0.05, "ceramic": 0.1}, "contact_angle_degrees": 127, "metal_surface_energy_J_per_m2": 1.85, "ceramic_surface_energy_mean_of_both_faces_J_per_m2": 1.24, "first_layer_above_highest_ceramic_atom_angstrom": 2.08, "first_layer_to_nearest_ceramic_atom": {"Cu–O": {"least_angstrom": 2.11, "mean_angstrom": 2.68, "film_atoms": 9, "film_atoms_near_the_least": 4, "near_means_within_angstrom": 0.35}, "Cu–Sc": {"least_angstrom": 2.87, "mean_angstrom": 3.29, "film_atoms": 9, "film_atoms_near_the_least": 5, "near_means_within_angstrom": 0.35}, "Cu–Si": {"least_angstrom": 3.08, "mean_angstrom": 3.7, "film_atoms": 9, "film_atoms_near_the_least": 3, "near_means_within_angstrom": 0.35}}, "in_the_top_angstrom_of_a_cell_of_the_bare_face": "2 O, 1 Sc and 1 Si", "area_angstrom2": 49.5, "film_principal_strains": [0.0303, -0.0275], "angle_as_laid_between_film_shortest_in_plane_bond_and_face_shortest_repeat_degrees": 13.1, "k_mesh": [4, 4, 1], "electron_barrier_with_HSE06_edges_eV": 1.99, "ceramic_HSE06_gap_on_its_mesh_eV": 6.42, "barrier_range_over_the_middle_atoms_eV": 0.3, "barrier_definition": "The bulk's HSE06 conduction edge, lined up on the electrostatic potential at the slab's middle atoms, less the slab's r²SCAN+rVV10 Fermi level. The range is the span of those atoms' line-ups. That span is between single sites of a thin, relaxed slab, and isn't the mean's error. In 173 test designs the innermost atoms alone moved the mean by at most about 0.25 eV.", "bulk_HSE06_and_r2SCAN_edges_seconds_on_16_CPUs": 15, "crystals": ["Sc₂Si₂O₇ is indexed in C2/m, with a = 6.503 Å, b = 8.477 Å, c = 4.677 Å, β = 102.8°, as DFT relaxed it. It started from the Crystallography Open Database's entry 1528085, which PET-MAD relaxed first."], "structure_relaxed_by_PET_MAD": {"cell_angstrom": [[3.958, 5.293, 0.0], [-5.395, 5.293, 0.0], [0.0, 0.0, 28.515]], "elements": ["O", "O", "O", "O", "Sc", "Sc", "Si", "Si", "O", "O", "O", "O", "O", "O", "Si", "Si", "Sc", "Sc", "O", "O", "O", "O", "O", "O", "O", "O", "Sc", "Sc", "Si", "Si", "O", "O", "O", "O", "O", "O", "Si", "Si", "Sc", "Sc", "O", "O", "O", "O", "Cu", "Cu", "Cu", "Cu", "Cu", "Cu", "Cu", "Cu", "Cu", "Cu", "Cu", "Cu", "Cu", "Cu", "Cu", "Cu", "Cu", "Cu", "Cu", "Cu", "Cu", "Cu", "Cu", "Cu", "Cu", "Cu", "Cu", "Cu", "Cu", "Cu", "Cu", "Cu", "Cu", "Cu", "Cu", "Cu"], "positions_angstrom": [[1.782, 2.841, 5.71], [-2.895, 2.841, 5.71], [-0.63, 5.862, 5.5], [0.089, 0.569, 5.5], [2.635, 4.608, 6.15], [-2.041, 4.608, 6.15], [1.006, 1.584, 6.372], [0.288, 6.877, 6.372], [-3.303, 5.864, 7.137], [1.374, 5.864, 7.137], [0.073, 2.179, 7.575], [-0.645, 7.473, 7.575], [-2.154, 9.6, 8.031], [-1.436, 4.307, 8.031], [-1.263, 8.415, 8.72], [-0.545, 3.122, 8.72], [-2.869, 5.521, 9.165], [1.808, 5.521, 9.165], [0.653, 3.803, 9.593], [-0.065, 9.096, 9.593], [-2.212, 7.425, 9.595], [-1.494, 2.132, 9.595], [-4.245, 6.264, 10.589], [0.411, 6.278, 10.588], [2.9, 4.659, 10.778], [-1.764, 4.64, 10.788], [1.784, 2.896, 11.08], [-2.899, 2.899, 11.075], [-0.488, 5.309, 11.539], [-5.179, 5.322, 11.533], [0.43, 4.191, 12.297], [-0.374, 9.446, 12.298], [-1.061, 6.331, 12.653], [-0.334, 1.112, 12.604], [-3.151, 7.83, 13.124], [-2.452, 2.56, 13.122], [-2.069, 6.806, 13.821], [-1.271, 1.644, 13.805], [1.127, 3.882, 14.193], [-3.699, 3.771, 14.192], [-0.394, 2.66, 14.72], [-1.198, 7.746, 14.823], [-2.766, 5.518, 14.506], [2.073, 5.655, 14.576], [-0.685, 3.126, 16.734], [2.496, 6.017, 16.753], [1.817, 3.71, 16.986], [-2.491, 4.94, 16.753], [0.782, 7.875, 16.942], [0.032, 5.476, 16.933], [-4.255, 6.686, 16.872], [-1.029, 9.662, 16.961], [-1.712, 7.327, 16.811], [0.407, 4.052, 18.933], [-0.297, 1.708, 18.848], [2.958, 4.675, 18.943], [-1.368, 5.858, 18.879], [-2.042, 3.507, 18.873], [1.185, 6.42, 18.911], [-3.131, 7.586, 18.914], [-3.847, 5.249, 18.917], [-0.636, 8.183, 18.942], [1.569, 4.993, 20.959], [0.849, 2.64, 20.959], [0.129, 0.288, 20.959], [-0.23, 6.757, 20.959], [-0.95, 4.405, 20.959], [-1.67, 2.052, 20.959], [-2.028, 8.522, 20.959], [-2.748, 6.169, 20.959], [-3.468, 3.816, 20.959], [-0.59, 3.032, 23.015], [2.648, 5.973, 23.015], [1.928, 3.62, 23.015], [-2.388, 4.797, 23.015], [0.85, 7.738, 23.015], [0.13, 5.385, 23.015], [-4.187, 6.561, 23.015], [-0.948, 9.502, 23.015], [-1.668, 7.149, 23.015]]}, "structure_relaxed_by_DFT": {"cell_angstrom": [[3.958, 5.293, 0.0], [-5.395, 5.293, 0.0], [0.0, 0.0, 28.515]], "elements": ["O", "O", "O", "O", "Sc", "Sc", "Si", "Si", "O", "O", "O", "O", "O", "O", "Si", "Si", "Sc", "Sc", "O", "O", "O", "O", "O", "O", "O", "O", "Sc", "Sc", "Si", "Si", "O", "O", "O", "O", "O", "O", "Si", "Si", "Sc", "Sc", "O", "O", "O", "O", "Cu", "Cu", "Cu", "Cu", "Cu", "Cu", "Cu", "Cu", "Cu", "Cu", "Cu", "Cu", "Cu", "Cu", "Cu", "Cu", "Cu", "Cu", "Cu", "Cu", "Cu", "Cu", "Cu", "Cu", "Cu", "Cu", "Cu", "Cu", "Cu", "Cu", "Cu", "Cu", "Cu", "Cu", "Cu", "Cu"], "positions_angstrom": [[1.782, 2.841, 5.71], [-2.895, 2.841, 5.71], [-0.63, 5.862, 5.5], [0.089, 0.569, 5.5], [2.635, 4.608, 6.15], [-2.041, 4.608, 6.15], [1.006, 1.584, 6.372], [0.288, 6.877, 6.372], [-3.303, 5.864, 7.137], [1.374, 5.864, 7.137], [0.073, 2.179, 7.575], [-0.645, 7.473, 7.575], [-2.154, 9.6, 8.031], [-1.436, 4.307, 8.031], [-1.263, 8.415, 8.72], [-0.545, 3.122, 8.72], [-2.869, 5.521, 9.165], [1.808, 5.521, 9.165], [0.653, 3.803, 9.593], [-0.065, 9.096, 9.593], [-2.212, 7.425, 9.595], [-1.494, 2.132, 9.595], [-4.248, 6.266, 10.556], [0.41, 6.278, 10.548], [2.896, 4.661, 10.758], [-1.769, 4.641, 10.76], [1.772, 2.9, 11.095], [-2.909, 2.901, 11.086], [-0.498, 5.324, 11.514], [-5.184, 5.333, 11.515], [0.408, 4.206, 12.277], [-0.38, 9.463, 12.28], [-1.074, 6.401, 12.573], [-0.333, 1.164, 12.548], [-3.161, 7.862, 13.115], [-2.461, 2.574, 13.103], [-2.061, 6.834, 13.78], [-1.28, 1.646, 13.769], [1.098, 3.894, 14.197], [-3.695, 3.794, 14.194], [-0.406, 2.646, 14.695], [-1.175, 7.746, 14.783], [-2.744, 5.531, 14.429], [2.066, 5.645, 14.5], [-0.682, 3.124, 16.729], [2.514, 6.021, 16.795], [1.821, 3.703, 16.965], [-2.491, 4.917, 16.771], [0.78, 7.863, 16.932], [0.042, 5.472, 16.912], [-4.254, 6.668, 16.879], [-1.023, 9.649, 16.942], [-1.723, 7.305, 16.808], [0.413, 4.053, 18.914], [-0.294, 1.708, 18.852], [2.959, 4.667, 18.926], [-1.366, 5.852, 18.866], [-2.044, 3.496, 18.871], [1.176, 6.42, 18.904], [-3.133, 7.587, 18.902], [-3.851, 5.247, 18.91], [-0.638, 8.182, 18.928], [1.577, 5.0, 20.942], [0.857, 2.648, 20.942], [0.137, 0.295, 20.942], [-0.221, 6.765, 20.942], [-0.941, 4.412, 20.942], [-1.661, 2.06, 20.942], [-2.019, 8.529, 20.942], [-2.739, 6.177, 20.942], [-3.459, 3.824, 20.942], [-0.582, 3.04, 22.998], [2.657, 5.981, 22.998], [1.937, 3.628, 22.998], [-2.38, 4.804, 22.998], [0.859, 7.745, 22.998], [0.139, 5.393, 22.998], [-4.178, 6.569, 22.998], [-0.94, 9.51, 22.998], [-1.66, 7.157, 22.998]]}, "run_times": ["search of a film's placings with PET-MAD (80 atoms): 51 s on 16 vCPUs (AMD EPYC).", "r²SCAN+rVV10 relaxation of a slab, 5 runs (36 to 80 atoms): 50 to 297 s each on 16 vCPUs (AMD EPYC).", "r²SCAN+rVV10 levels of a slab (80 atoms): 109 s on 16 vCPUs (AMD EPYC)."]}